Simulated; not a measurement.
{"formula": "Ni2RhGe", "space_group": "Fmmm", "property": "magnetic moments under pressure", "method": {"name": "r²SCAN, from cells of slightly less and more volume with the shape and atoms relaxed, at 0 K", "program": "dft", "known_error": "In our tests of r²SCAN on three strongly magnetic metals, the net moment's fall with pressure was within 12% of the measured one in two of them, but three times too small in YFe₂, and in 29 crystals whose d ln m/d ln V was 1 or more, another meta-GGA found no magnetic order in half, and typically differed by a factor of two in the rest."}, "notes": ["The remaining notes are on the crystal's structure and ground state.", "r²SCAN can give a metal moments that are too large, or that the real one lacks, and can choose the wrong order."], "structure": {"cell": {"a": 6.95, "b": 7.35, "c": 7.603}, "sites": [["Ni", "8f", 0.25, 0.25, 0.25], ["Ni", "8i", 0, 0, 0.2269], ["Rh", "8g", 0.2858, 0, 0], ["Ge", "8h", 0, 0.2294, 0]], "relaxed_in": "r²SCAN", "starting_structure": "a calculated one from the Alexandria database"}, "values": {"log_moment_slope_with_log_volume": 1.62, "hydrostatic_bulk_modulus_GPa": 214}, "ground_state": {"method": "r²SCAN", "program": "dft", "energy_above_hull_meV_per_atom": 57, "magnetic_order": "ferromagnetic"}, "notes_on_the_results": {"notes": ["With 2% less and more volume (steps of 0.02 in ln V), and the shape and atoms relaxed, in the same magnetic order, the pressure changes by +4.51 and −4.07 GPa, which is a bulk modulus of 214 GPa. Each 1% of volume changes a by 0.31%, b by 0.32% and c by 0.37%.", "The integral of the spin density's size, which is 0.34 μB per atom, changes by −3.15% when squeezed and by +3.34% when stretched, so d ln m/d ln V is 1.62. The net moment changes by −0.026 and +0.028 μB per formula unit."]}, "run_times": {"this_property": ["r²SCAN relaxation in a fixed cell, 8 runs (8 atoms, 10×10×10 k-mesh, spin-polarised): from 22 s to 59 s (both of those: 3 steps) on 16 vCPUs, summing to 4.7 min."]}}